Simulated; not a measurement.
{"formula": "BaCu2GeS4", "space_group": "I222", "property": "electric field gradients and quadrupole couplings", "method": {"name": "r²SCAN", "program": "dft", "known_error": "In our tests on 74 crystals, 83 quadrupole couplings of various elements lay typically 10% from the measured ones, and within 25% four times in five, though small ones can be far off."}, "notes": ["The gradients are for atoms at rest. Vzz is the tensor's principal value of largest size. A coupling is the size of eQVzz/h, for the isotope's tabulated quadrupole moment Q (Stone, IAEA, INDC(NDS)-0833, 2021).", "The remaining notes are on the crystal's structure and ground state.", "r²SCAN puts Cu's and Ag's filled d levels too high, so such a compound's gap is typically 0.6 to 1.1 eV too narrow, and can close."], "structure": {"cell": {"a": 6.201, "b": 7.338, "c": 8.093}, "sites": [["Ba", "2a", 0, 0, 0], ["Cu", "4j", 0, 0.5, 0.163], ["Ge", "2c", 0, 0, 0.5], ["S", "8k", 0.2118, 0.1702, 0.6618]], "relaxed_in": "r²SCAN", "starting_structure": "a calculated one from the Alexandria database"}, "values": {"sites": {"Ba": {"Vzz_1e21_V_per_m2": 6.08, "asymmetry": 0.42, "isotope": "137Ba", "quadrupole_coupling_size_MHz": 34.7, "highest_NQR_line_MHz": 17.8}, "Cu": {"Vzz_1e21_V_per_m2": -9.8, "asymmetry": 0.06, "Vzz_axis": "towards a neighbouring S", "isotope": "63Cu", "quadrupole_coupling_size_MHz": 52.1, "highest_NQR_line_MHz": 26.1}, "Ge": {"Vzz_1e21_V_per_m2": 0.46, "asymmetry": 0.27, "isotope": "73Ge", "quadrupole_coupling_size_MHz": 2.18, "highest_NQR_line_MHz": 0.36}, "S": {"Vzz_1e21_V_per_m2": 12.9, "asymmetry": 0.5, "isotope": "33S", "quadrupole_coupling_size_MHz": 21.6, "highest_NQR_line_MHz": 11.2}}}, "ground_state": {"method": "r²SCAN", "program": "dft", "energy_above_hull_meV_per_atom": 38, "magnetic_order": "none"}, "notes_on_the_results": {"notes": ["Among the atoms of Cu, Vzz lies along 2 different directions.", "By Löwdin's projections, Cu's d orbitals hold 9.79 electrons, and dxy + dx²−y² − (dxz + dyz)/2 − dz² is +0.13, with z along the axis of Vzz. These counts move charge from anions to cations, so they compare only between sites with like neighbours, and to about 0.03 electron. A positive imbalance makes Vzz more positive, but uneven p orbitals, which aren't counted, often outweigh it.", "The remaining notes are on the crystal's structure and ground state.", "The crystal lies 38 meV per atom above another structure of this formula, one from the Materials Project in space group P3_121."]}, "run_times": {"this_property": ["r²SCAN single point with electric field gradients (8 atoms, 6×6×6 k-mesh): 15 s on 4 vCPUs (Intel Xeon).", "r²SCAN single point (8 atoms, 6×6×6 k-mesh): 26 s on 4 vCPUs (Intel Xeon).", "Together these used 2.7 vCPU-minutes."]}}